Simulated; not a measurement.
{"material": "amorphous SiO₂/largely crystalline HfO₂ with an oxide layer of 50% Nb and 50% Ti", "family": "dipole layers between amorphous silica and largely crystalline hafnia", "design": {"dopant": "Nb", "codopant": "Ti", "share": 50}, "added_cations_1e14_per_cm2": {"Nb": 3.63, "Ti": 3.63}, "method": "Learned potentials made this structure. NEP89 quenched the two films, and PET-MAD relaxed them, and then, with every mass set to 25 u, melted the middle of the stack at 5000 K, held it at 3200 K for 4.5 ps, cooled it to 1400 K in 9 ps and then to 100 K, and relaxed it. r²SCAN at 500 eV (PAW, Γ point, dipole correction) then relaxed it for up to 12 steps, towards 0.12 eV/Å. Atoms tagged 0 stayed where the potentials put them, and those tagged 2 moved as one body. The undoped stacks' and crystalline oxides' values were calculated beforehand in the DFT code, with the same PAW files. A threshold shift is the vacuum step of a blank, which is the same stack with a layer of HfO₂, less this stack's.", "check_against_measurements": "This method missed its check: for six elements, differences between mean shifts were 0.32 V off, where 0.25 was allowed and predicting no change gives 0.44. That supports a large change's direction, and not its size. The other quantities are unchecked. No measured shift was compared for Nb. Measured with Ti alone, in other stacks: about +0.25 V for 1 nm of its oxide (Maeng et al., Applied Physics Letters 96, 082905, 2010).", "limits": "There is no silicon channel, gate metal or fixed charge, and the layer was put at the interface by hand. The potentials have no explicit long-range electrostatics. PET-MAD's energies favour large dipoles more than r²SCAN's do, so it probably exaggerates differences between layers. The slab's free faces can set its gap. The melt's height is fixed by an assumed volume for each oxide, which the added thickness mostly repeats.", "note": "This is one small glass. Its step scatters from glass to glass by 0.6 to 1.2 V, depending on the layer, so only the mean of many is a prediction. A state's shares are as the DFT code divides it among the atoms, and another division would give other shares.", "zero_of_the_shifts": "The blank only adds HfO₂ to HfO₂, which should shift nothing, yet its vacuum step lies 0.26 ± 0.05 V from that of the stack with no layer, for an unknown cause. So the zero of these shifts is unsure by about that much, and those from the blank were mostly more negative than the measured ones. This layer's mean shift is negative from the blank and positive from the stack with no layer, so the calculation doesn't show which way it moves a threshold.", "threshold_shift_of_all_cells_V": {"mean": -0.101, "standard_error": 0.06, "cells": 127, "mean_from_the_stack_with_no_layer": 0.162}, "r2SCAN": {"vacuum_step_hafnia_less_silica_eV": -1.635, "slab_gap_eV": 3.254, "highest_filled_state_shares": {"Si": 0.0, "O": 0.96, "Hf": 0.04, "Nb": 0.0, "Ti": 0.0}, "lowest_empty_state_shares": {"Si": 0.0, "O": 0.24, "Hf": 0.05, "Nb": 0.08, "Ti": 0.64}, "threshold_shift_V": 0.262, "largest_force_left_eV_per_angstrom": 0.102, "dopants": {"Nb": {"effective_coordination_number": 4.69, "oxygen_bond_angstrom": 1.914, "share_of_its_oxygens_on_Si": 0.12, "share_of_its_oxygens_on_Hf": 0.65}, "Ti": {"effective_coordination_number": 4.94, "oxygen_bond_angstrom": 1.902, "share_of_its_oxygens_on_Si": 0.0, "share_of_its_oxygens_on_Hf": 0.82}}, "Si_O_Si_bridges": 44, "oxygens_on_one_Si": 8, "O_O_bonds": 0}, "structure_from_the_learned_potentials": {"cell_angstrom": [10.5, 10.5, 29.0], "elements": "Si Si Si O Si O Si O O O O Si Si Si Si O O Si O Si Si O O Si O Si O O Si O O Si O Si O Si Si O Si Si Si O O O O O O O O Si O O O O Si O O O O O O O O O O O O O O O O O O Hf Hf O O O O O O O O O Hf O O O O O O O O Hf O O O Hf O Hf O O Hf O Hf Hf Hf O O O Hf O O Hf Hf O O Hf O O Hf Hf O O O Hf Hf O O Hf Hf O Hf O O O O Hf Hf O O Hf O O O O O Nb O O O Ti O O O O Ti Nb Nb O O O O O Ti Nb O O O Ti", "tags": "10111100011101110101110110100110100001000111000001010100100100000101011121111211211122212221211122121122112222222211222211212111121121211212122111111111111111111111111111", "positions_angstrom": [[3.38, 7.529, 10.863], [4.583, 10.281, 6.038], [5.568, 5.886, 10.897], [1.643, 10.295, 11.666], [0.365, 9.31, 11.753], [8.422, 3.85, 9.975], [7.96, 3.932, 8.424], [3.571, 0.845, 5.28], [2.392, 4.998, 7.542], [5.508, 2.419, 11.34], [6.094, 6.779, 9.638], [9.296, 6.272, 12.067], [2.43, 1.911, 5.797], [5.623, 1.028, 12.154], [4.471, 3.137, 10.337], [2.897, 0.843, 9.731], [4.439, 0.126, 7.641], [1.775, 3.504, 12.012], [9.932, 1.533, 7.296], [9.324, 3.526, 11.274], [8.504, 0.693, 11.268], [4.644, 6.945, 11.675], [4.771, 2.489, 8.818], [3.076, 10.296, 10.92], [4.842, 4.667, 10.156], [3.667, 1.329, 8.442], [3.025, 6.48, 9.697], [2.744, 3.464, 5.369], [8.448, 7.494, 6.595], [0.335, 6.204, 12.333], [4.284, 0.16, 11.914], [3.612, 7.319, 6.325], [2.395, 4.744, 12.846], [7.721, 10.218, 5.856], [0.664, 5.128, 5.676], [2.115, 6.365, 8.373], [6.062, 6.389, 8.063], [5.671, 1.31, 13.724], [2.249, 4.91, 5.917], [8.604, 1.15, 8.15], [9.87, 1.815, 5.692], [2.977, 3.043, 11.006], [0.209, 8.556, 10.292], [8.98, 6.701, 10.504], [9.361, 3.34, 5.355], [0.924, 1.578, 5.228], [7.606, 2.42, 7.965], [9.434, 7.773, 7.872], [8.337, 8.736, 5.554], [10.002, 7.379, 9.384], [4.711, 6.505, 7.203], [6.97, 0.304, 11.59], [7.852, 10.403, 7.469], [9.469, 10.112, 11.928], [9.651, 4.77, 6.098], [9.295, 4.494, 7.671], [0.624, 6.309, 8.968], [6.132, 10.405, 5.511], [3.072, 6.178, 5.269], [7.58, 0.818, 15.975], [4.128, 8.732, 5.739], [7.008, 7.414, 7.288], [8.808, 6.131, 5.764], [6.715, 4.896, 8.053], [2.352, 7.602, 7.334], [8.389, 6.897, 13.248], [8.712, 0.802, 5.113], [3.531, 8.953, 10.144], [2.51, 1.845, 7.424], [8.87, 0.796, 9.69], [2.251, 1.304, 16.021], [0.425, 3.668, 11.065], [8.667, 1.735, 23.814], [1.065, 6.855, 19.864], [6.843, 0.177, 20.088], [1.372, 9.142, 16.521], [4.465, 3.724, 18.475], [8.637, 3.486, 21.859], [9.706, 2.433, 15.891], [1.643, 3.708, 15.516], [0.982, 8.721, 23.887], [0.307, 6.535, 17.963], [5.094, 5.457, 20.207], [6.721, 2.818, 17.479], [4.791, 5.224, 22.344], [8.67, 8.728, 23.823], [8.634, 10.475, 21.867], [8.859, 2.132, 11.926], [5.911, 3.477, 22.047], [3.421, 1.728, 23.826], [8.64, 6.986, 21.858], [5.331, 1.513, 20.2], [0.667, 6.98, 22.058], [0.675, 3.544, 19.631], [1.886, 2.811, 18.286], [8.307, 7.131, 19.012], [3.422, 8.719, 23.814], [7.381, 6.977, 23.44], [5.047, 6.228, 17.67], [10.047, 5.232, 22.345], [7.781, 1.976, 19.616], [3.385, 6.982, 15.091], [7.375, 3.481, 23.44], [3.388, 6.957, 21.866], [6.336, 7.085, 19.199], [0.712, 0.031, 19.52], [10.047, 8.727, 22.356], [3.381, 10.48, 21.869], [3.382, 3.468, 21.86], [3.42, 5.215, 23.82], [10.047, 1.729, 22.352], [0.98, 1.73, 23.882], [0.977, 5.23, 23.878], [7.378, 10.479, 23.448], [7.259, 5.312, 13.8], [3.772, 8.63, 16.911], [0.659, 3.479, 22.061], [2.132, 10.475, 23.457], [6.231, 8.725, 23.871], [0.66, 10.477, 22.074], [6.158, 3.291, 19.56], [2.187, 7.155, 16.745], [6.226, 5.228, 23.869], [8.878, 4.652, 12.382], [8.667, 5.236, 23.81], [8.598, 1.736, 17.616], [1.89, 6.529, 13.5], [5.89, 8.809, 20.145], [7.118, 4.97, 18.78], [2.13, 6.971, 23.45], [5.931, 1.945, 15.52], [6.43, 8.104, 17.397], [4.79, 1.729, 22.349], [0.205, 8.706, 20.177], [6.228, 1.734, 23.873], [0.12, 1.746, 20.326], [2.707, 5.211, 17.244], [4.798, 8.723, 22.347], [6.182, 4.7, 16.753], [5.906, 10.478, 22.063], [10.094, 0.462, 18.032], [2.131, 3.475, 23.448], [5.913, 6.974, 22.049], [10.15, 5.336, 20.192], [0.194, 0.209, 14.72], [8.207, 5.496, 16.541], [2.141, 5.012, 19.996], [0.036, 8.919, 15.111], [8.854, 8.742, 15.882], [0.776, 7.002, 15.223], [6.955, 3.676, 14.957], [7.293, 9.495, 16.484], [4.575, 3.462, 15.947], [0.383, 8.573, 13.238], [6.384, 5.229, 12.102], [9.59, 3.666, 18.317], [2.865, 3.427, 16.823], [3.114, 10.408, 17.046], [9.057, 5.616, 18.156], [5.977, 9.035, 15.199], [2.562, 0.011, 18.801], [1.204, 2.442, 13.151], [2.387, 7.781, 12.079], [6.009, 6.135, 15.156], [3.661, 5.373, 18.968], [0.747, 2.1, 14.984], [2.731, 7.209, 18.84], [7.475, 10.337, 18.236], [4.733, 0.726, 16.784], [5.148, 7.636, 15.924]]}, "structure_after_r2SCAN": {"cell_angstrom": [10.5, 10.5, 29.0], "elements": "Si Si Si O Si O Si O O O O Si Si Si Si O O Si O Si Si O O Si O Si O O Si O O Si O Si O Si Si O Si Si Si O O O O O O O O Si O O O O Si O O O O O O O O O O O O O O O O O O Hf Hf O O O O O O O O O Hf O O O O O O O O Hf O O O Hf O Hf O O Hf O Hf Hf Hf O O O Hf O O Hf Hf O O Hf O O Hf Hf O O O Hf Hf O O Hf Hf O Hf O O O O Hf Hf O O Hf O O O O O Nb O O O Ti O O O O Ti Nb Nb O O O O O Ti Nb O O O Ti", "tags": "10111100011101110101110110100110100001000111000001010100100100000101011121111211211122212221211122121122112222222211222211212111121121211212122111111111111111111111111111", "positions_angstrom": [[3.405, 7.566, 10.84], [4.583, 10.281, 6.038], [5.59, 5.922, 10.875], [1.613, 10.337, 11.617], [0.32, 9.379, 11.694], [8.375, 3.885, 9.983], [7.96, 3.932, 8.424], [3.571, 0.845, 5.28], [2.392, 4.998, 7.542], [5.442, 2.48, 11.359], [6.108, 6.824, 9.624], [9.345, 6.318, 12.038], [2.43, 1.911, 5.797], [5.588, 1.075, 12.133], [4.463, 3.184, 10.295], [2.894, 0.858, 9.727], [4.439, 0.126, 7.641], [1.772, 3.584, 11.884], [9.932, 1.533, 7.296], [9.309, 3.568, 11.254], [8.466, 0.748, 11.25], [4.657, 6.968, 11.658], [4.771, 2.489, 8.818], [3.065, 10.318, 10.917], [4.868, 4.706, 10.127], [3.667, 1.329, 8.442], [3.035, 6.512, 9.687], [2.744, 3.464, 5.369], [8.448, 7.494, 6.595], [0.38, 6.262, 12.311], [4.236, 0.21, 11.949], [3.612, 7.319, 6.325], [2.446, 4.799, 12.713], [7.721, 10.218, 5.856], [0.664, 5.128, 5.676], [2.115, 6.365, 8.373], [6.062, 6.389, 8.063], [5.7, 1.355, 13.697], [2.249, 4.91, 5.917], [8.604, 1.15, 8.15], [9.87, 1.815, 5.692], [2.933, 3.113, 10.856], [0.187, 8.6, 10.253], [8.997, 6.712, 10.481], [9.361, 3.34, 5.355], [0.924, 1.578, 5.228], [7.606, 2.42, 7.965], [9.434, 7.773, 7.872], [8.337, 8.736, 5.554], [10.008, 7.393, 9.367], [4.711, 6.505, 7.203], [6.922, 0.364, 11.526], [7.852, 10.403, 7.469], [9.42, 10.155, 11.905], [9.651, 4.77, 6.098], [9.295, 4.494, 7.671], [0.632, 6.317, 8.979], [6.132, 10.405, 5.511], [3.072, 6.178, 5.269], [7.69, 0.981, 15.84], [4.128, 8.732, 5.739], [7.008, 7.414, 7.288], [8.808, 6.131, 5.764], [6.715, 4.896, 8.053], [2.352, 7.602, 7.334], [8.446, 6.983, 13.197], [8.712, 0.802, 5.113], [3.573, 8.995, 10.139], [2.51, 1.845, 7.424], [8.88, 0.832, 9.688], [2.354, 1.453, 15.894], [0.397, 3.728, 10.979], [8.751, 1.972, 23.665], [1.14, 7.074, 19.717], [6.933, 0.385, 19.948], [1.477, 9.285, 16.396], [4.624, 3.954, 18.342], [8.72, 3.723, 21.71], [9.791, 2.577, 15.764], [1.71, 3.838, 15.378], [1.066, 8.958, 23.738], [0.389, 6.732, 17.828], [5.178, 5.698, 20.076], [6.823, 2.973, 17.385], [4.875, 5.46, 22.194], [8.754, 8.964, 23.674], [8.718, 10.712, 21.718], [8.837, 2.18, 11.918], [5.995, 3.714, 21.898], [3.505, 1.965, 23.677], [8.723, 7.222, 21.709], [5.427, 1.739, 20.058], [0.75, 7.217, 21.909], [0.76, 3.762, 19.492], [1.987, 2.993, 18.179], [8.396, 7.333, 18.851], [3.506, 8.956, 23.665], [7.464, 7.214, 23.291], [5.117, 6.427, 17.546], [10.131, 5.468, 22.196], [7.9, 2.165, 19.515], [3.467, 7.094, 14.972], [7.459, 3.718, 23.291], [3.471, 7.194, 21.717], [6.431, 7.293, 19.065], [0.832, 0.253, 19.417], [10.131, 8.963, 22.208], [3.465, 10.717, 21.72], [3.466, 3.705, 21.711], [3.504, 5.451, 23.671], [10.131, 1.966, 22.203], [1.064, 1.966, 23.733], [1.061, 5.466, 23.729], [7.462, 10.716, 23.299], [7.31, 5.42, 13.761], [3.875, 8.794, 16.749], [0.743, 3.716, 21.912], [2.215, 10.712, 23.308], [6.315, 8.961, 23.722], [0.744, 10.713, 21.925], [6.297, 3.486, 19.456], [2.291, 7.316, 16.625], [6.31, 5.465, 23.72], [8.925, 4.703, 12.374], [8.751, 5.472, 23.661], [8.701, 1.909, 17.482], [1.966, 6.557, 13.449], [5.971, 9.023, 20.002], [7.213, 5.172, 18.65], [2.214, 7.208, 23.301], [6.019, 2.079, 15.441], [6.503, 8.298, 17.273], [4.874, 1.965, 22.2], [0.302, 8.932, 20.042], [6.312, 1.971, 23.724], [0.222, 1.976, 20.19], [2.78, 5.368, 17.129], [4.882, 8.96, 22.198], [6.21, 4.838, 16.672], [5.99, 10.715, 21.914], [10.206, 0.65, 17.932], [2.215, 3.712, 23.299], [5.996, 7.21, 21.9], [10.233, 5.553, 20.049], [0.306, 0.315, 14.634], [8.284, 5.66, 16.383], [2.224, 5.233, 19.858], [0.109, 9.021, 15.024], [8.948, 8.861, 15.839], [0.856, 7.112, 15.148], [7.022, 3.792, 14.896], [7.385, 9.666, 16.351], [4.642, 3.602, 15.845], [0.36, 8.639, 13.165], [6.443, 5.29, 12.061], [9.691, 3.868, 18.169], [2.926, 3.592, 16.684], [3.202, 10.565, 16.923], [9.136, 5.812, 17.988], [6.103, 9.172, 15.049], [2.666, 0.179, 18.677], [1.25, 2.515, 13.03], [2.418, 7.842, 12.057], [6.049, 6.259, 15.069], [3.753, 5.571, 18.848], [0.82, 2.198, 14.858], [2.819, 7.407, 18.707], [7.569, 10.541, 18.102], [4.847, 0.851, 16.705], [5.242, 7.8, 15.805]]}, "run_times": ["melt and quench of 2 cells with the learned potential PET-MAD, 64 runs (170 atoms): 3,146 to 6,176 s each on 4 vCPUs (AMD EPYC, Intel Xeon).", "r²SCAN relaxation, 128 runs (170 atoms): 121 to 944 s each on 16 vCPUs (AMD EPYC, Intel Xeon).", "HSE06 single point, 4 runs (170 atoms): 525 to 1,645 s each on 16 vCPUs (AMD EPYC, Intel Xeon)."]}